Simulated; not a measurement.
{"formula": "Ta2Nb4C3As3", "space_group": "C2/c", "property": "Bader charges", "method": {"name": "r²SCAN, with Bader's analysis of the density", "program": "our DFT code", "known_error": "In our tests on over 100 crystals, our DFT code's and VASP's mean charges of an element differed by 0.01 e in the median, and by about 0.3 e at most, in perchlorates, where our DFT code's match a calculation with all the electrons."}, "notes": ["A Bader charge is not an oxidation state: in a salt it's usually smaller, and in an alloy it also counts how the atoms share the space.", "Our own script averages the atoms' charges, and gives any maximum of the density on a bond between two like atoms of a non-metal or metalloid to those atoms.", "Electrons between the atoms, as in an electride, count as an atom's unless the density has a maximum there.", "The values leave out spin–orbit coupling."], "structure": {"cell": {"a": 10.027, "b": 5.79, "c": 12.307, "beta": 105.75}, "sites": [["Ta", "8f", 0.0539, 0.0852, 0.9062], ["Nb", "8f", 0.1148, 0.4203, 0.0942], ["Nb", "8f", 0.2168, 0.4143, 0.4058], ["C", "4c", 0.25, 0.25, 0], ["C", "8f", 0.081, 0.2433, 0.5], ["As", "4e", 0, 0.5836, 0.25], ["As", "8f", 0.1664, 0.0835, 0.2494]], "relaxed_in": "r²SCAN", "starting_structure": "a calculated one from the Open Quantum Materials Database"}, "values": {"mean_charges_e": {"Ta": 1.66, "Nb": 1.47, "C": -1.91, "As": -1.15}, "mean_basin_volumes_Å3": {"Ta": 12.5, "Nb": 12.5, "C": 11.9, "As": 20.4}}, "ground_state": {"method": "r²SCAN", "program": "our DFT code", "energy_above_hull_meV_per_atom": 23, "magnetic_order": "none"}, "run_times": {"this_property": ["Our DFT code, r²SCAN single point with Bader charges (24 atoms, 288 k-points): 54 s on 16 vCPUs (Intel Xeon)."]}}